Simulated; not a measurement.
{"formula": "Sc2Ir5ZnSi2", "space_group": "P4/mbm", "property": "optical response and colour of a metal", "method": {"name": "r²SCAN", "program": "dft", "known_error": "In our tests on 21 metals, its reflectance near 633 nm missed the measured one by 4 percentage points in the median, but by 19 to 28 in copper, TiN and AuAl₂, and in an earlier test by 38 in VN."}, "notes": ["The spectrum is that of independent particles, without local fields or spin–orbit coupling. The free electrons' damping isn't calculated, but taken as 0.1 eV. The transitions between bands are smeared by 0.1 eV, and their lifetimes, which would smooth peaks and dips, are left out.", "A reflectance is a flat surface's at normal incidence, and the colour is that of its mirror reflection in daylight. They and ε are means over polarisations. The film is free-standing and has that mean ε, and the sunlight is AM1.5G. The sphere is far smaller than the wavelength, and a value for a range is a mean over photon energy.", "The lowest plasmon is taken as the first energy at which ε₁ rises through zero with an ε₂ under 2, or under 5 if that zero is sharp. The strongest peak of energy loss can lie far higher. Over 8 eV ε₁ often grazes zero, so the plasmon can be many eV wide, and another zero could have counted. Its energy hasn't been tested against measurement."], "structure": {"cell": {"a": 9.389, "c": 3.408}, "sites": [["Sc", "4g", 0.1725, 0.6725, 0], ["Ir", "2c", 0, 0.5, 0.5], ["Ir", "8j", 0.0695, 0.2067, 0.5], ["Zn", "2a", 0, 0, 0], ["Si", "4g", 0.3717, 0.8717, 0]], "relaxed_in": "r²SCAN", "starting_structure": "a calculated one from the Alexandria database"}, "values": {"unscreened_plasma_energy_of_free_electrons_eV": 3.12, "least_unscreened_plasma_energy_over_polarisations_eV": 1.59, "polarisation_of_plasmon_and_onset": "along c", "lowest_plasmon_eV": 20.12, "interband_onset_eV": null, "reflectance_percent": {"450 nm": 46, "550 nm": 55, "633 nm": 58, "650 nm": 58}, "permittivity_at_633_nm": {"ε1": 4.9, "ε2": 18}, "interband_ε2": {"0.5 eV": 67, "0.75 eV": 52, "1 eV": 40, "1.25 eV": 27, "1.5 eV": 20, "2 eV": 18, "3 eV": 14, "5 eV": 10}, "colour_CIELAB": {"L*": 79, "a*": 0, "b*": 8, "C*": 8}, "sunlight_absorbed_by_an_opaque_piece_percent": 43, "daylight_through_a_10_nm_film_percent": 24, "width_of_hyperbolic_range_eV": 0.0, "absorption_of_a_small_sphere_in_water_um2_per_um3": {"400 to 700 nm": 15, "700 to 1350 nm": 3.7}, "mean_interband_ε2_from_800_to_2500_nm": 39}, "ground_state": {"method": "r²SCAN", "program": "dft", "energy_above_hull_meV_per_atom": 6, "magnetic_order": "none"}, "notes_on_the_results": {"notes": ["The free electrons' plasma energy is 3.12 eV (1.6 across c and 4.9 along c). The plasmon is given for light polarised along c, where the crystal conducts best. That polarisation's ε₁ first rises through zero at 2.74 eV, but with an ε₂ of 8.6 that is too damped to count as a plasmon. The lowest zero that is sharp, or has little loss, is the plasmon at 20.12 eV.", "For light polarised along c, the ε₂ of the transitions between bands is already over 1 at 0.3 eV, the lowest energy that is looked at, so no onset is given. A clear window, in which it stays under 1 just above the plasmon, is looked for only where the plasmon lies under 5 eV.", "At 633 nm, by axis, ε is 15 + 21i across c and −15 + 11i along c. Depending on the polarisation, it reflects 50% across c and 76% along c, a contrast of 26 points.", "The absorption of a small sphere of it in water has no strong, clear peak between 0.5 and 5 eV, but rises to 44 μm² per μm³ by 5 eV. The sphere's plasmon needs ε₁ near −3.5 and a small ε₂.", "From 0.3 eV, the lowest energy that is looked at, to 2.74 eV, ε₁ is negative for one polarisation and positive for another, and that is the widest of several such stretches. But to count as hyperbolic it has to be larger in size than ε₂ in both, and no such range is 0.05 eV wide. Within that stretch it comes nearest at 1.76 eV, where ε is 15 + 18i across c and −20 + 16i along c."]}, "run_times": {"this_property": ["r²SCAN single point with independent-particle optics (20 atoms, 224 k-points, 112-point k-mesh for the optics, 294 bands, k·p interpolation between the k-points): 4.1 min on 4 vCPUs (AMD EPYC)."]}}